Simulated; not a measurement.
{"material": "amorphous SiO₂/largely crystalline HfO₂ with an oxide layer of 50% Al and 50% Ta", "family": "dipole layers between amorphous silica and largely crystalline hafnia", "design": {"dopant": "Ta", "codopant": "Al", "share": 50}, "added_cations_1e14_per_cm2": {"Al": 3.63, "Ta": 3.63}, "method": "Learned potentials made this structure. NEP89 quenched the two films, and PET-MAD relaxed them, and then, with every mass set to 25 u, melted the middle of the stack at 5000 K, held it at 3200 K for 4.5 ps, cooled it to 1400 K in 9 ps and then to 100 K, and relaxed it. r²SCAN at 500 eV (PAW, Γ point, dipole correction) then relaxed it for up to 12 steps, towards 0.12 eV/Å. Atoms tagged 0 stayed where the potentials put them, and those tagged 2 moved as one body. The undoped stacks' and crystalline oxides' values were calculated beforehand in the DFT code, with the same PAW files. A threshold shift is the vacuum step of a blank, which is the same stack with a layer of HfO₂, less this stack's.", "check_against_measurements": "This method missed its check: for six elements, differences between mean shifts were 0.32 V off, where 0.25 was allowed and predicting no change gives 0.44. That supports a large change's direction, and not its size. The other quantities are unchecked. Measured with Al alone, in other stacks: +40 mV for each 10¹⁴/cm² (Suarez-Segovia et al., IEEE Electron Device Letters), and +0.12 V for 0.56 nm of its oxide (Zheng et al., IEEE Transactions on Electron Devices, 2022).", "limits": "There is no silicon channel, gate metal or fixed charge, and the layer was put at the interface by hand. The potentials have no explicit long-range electrostatics. PET-MAD's energies favour large dipoles more than r²SCAN's do, so it probably exaggerates differences between layers. The slab's free faces can set its gap. The melt's height is fixed by an assumed volume for each oxide, which the added thickness mostly repeats.", "note": "This is one small glass. Its step scatters from glass to glass by 0.6 to 1.2 V, depending on the layer, so only the mean of many is a prediction. A state's shares are as the DFT code divides it among the atoms, and another division would give other shares.", "zero_of_the_shifts": "The blank only adds HfO₂ to HfO₂, which should shift nothing, yet its vacuum step lies 0.26 ± 0.05 V from that of the stack with no layer, for an unknown cause. So the zero of these shifts is unsure by about that much, and those from the blank were mostly more negative than the measured ones.", "threshold_shift_of_all_cells_V": {"mean": 0.101, "standard_error": 0.066, "cells": 125, "mean_from_the_stack_with_no_layer": 0.368}, "r2SCAN": {"vacuum_step_hafnia_less_silica_eV": -1.817, "slab_gap_eV": 3.342, "highest_filled_state_shares": {"O": 0.94, "Si": 0.06, "Hf": 0.0, "Al": 0.0, "Ta": 0.0}, "lowest_empty_state_shares": {"O": 0.33, "Si": 0.01, "Hf": 0.04, "Al": 0.01, "Ta": 0.61}, "threshold_shift_V": 0.258, "largest_force_left_eV_per_angstrom": 0.086, "dopants": {"Al": {"effective_coordination_number": 4.48, "oxygen_bond_angstrom": 1.818, "share_of_its_oxygens_on_Si": 0.21, "share_of_its_oxygens_on_Hf": 0.5}, "Ta": {"effective_coordination_number": 4.84, "oxygen_bond_angstrom": 1.919, "share_of_its_oxygens_on_Si": 0.26, "share_of_its_oxygens_on_Hf": 0.63}}, "Si_O_Si_bridges": 42, "oxygens_on_one_Si": 11, "O_O_bonds": 0}, "structure_from_the_learned_potentials": {"cell_angstrom": [10.5, 10.5, 29.0], "elements": "O O Si O O O O Si Si O O Si O O O Si O O Si Si Si O O Si O O O Si O O Si Si O O O O O Si Si O O O Si Si O O Si O O Si O O O O O O O O O Si O Si Si O O O O Si Si O O Si O Hf O Hf O Hf Hf O O Hf Hf O O O O Hf O O O O O O O Hf O Hf O Hf O Hf O O Hf O O Hf O O O Hf O Hf O O O O O Hf O O O Hf O O O O Hf Hf O Hf Hf Hf O O O Hf O O O O O Hf O O O O Al O O Al O Al O Al O O Ta O Ta Ta O O Ta O O O", "tags": "011101000101001110010010000011001100010010101110111010100001101011110111112211121121222211222112111112122111222222221111121112121221121222211222111111111111111111111111", "positions_angstrom": [[2.293, 9.936, 7.112], [5.473, 0.282, 10.631], [4.877, 9.686, 11.67], [2.409, 5.934, 10.374], [10.026, 10.475, 7.317], [1.313, 8.03, 11.564], [7.614, 9.796, 6.008], [3.198, 8.731, 6.517], [0.568, 2.601, 8.585], [3.318, 2.401, 12.639], [9.346, 1.275, 5.22], [2.711, 0.907, 12.751], [1.461, 1.271, 8.592], [9.196, 4.045, 5.352], [5.705, 3.827, 12.557], [6.345, 6.545, 9.653], [6.12, 9.075, 12.602], [6.15, 9.936, 8.164], [1.002, 10.329, 8.011], [7.063, 4.208, 11.748], [3.392, 6.002, 7.394], [3.493, 7.612, 7.67], [0.271, 5.525, 12.016], [0.441, 7.893, 5.717], [5.853, 1.203, 6.202], [0.282, 7.858, 7.359], [1.754, 5.787, 7.46], [6.083, 5.442, 6.659], [7.723, 8.496, 14.948], [1.914, 0.252, 11.486], [0.398, 6.431, 8.169], [9.341, 2.633, 6.141], [6.717, 5.314, 10.584], [3.881, 3.971, 10.808], [2.081, 8.043, 5.445], [0.166, 2.857, 7.043], [4.703, 9.292, 6.036], [2.886, 4.528, 9.693], [6.062, 10.117, 6.547], [10.09, 9.16, 5.136], [3.462, 4.898, 13.436], [6.029, 2.026, 8.663], [2.543, 5.102, 14.769], [9.2, 10.286, 5.912], [1.232, 9.384, 9.363], [1.566, 3.704, 9.268], [2.042, 9.295, 10.78], [9.614, 5.577, 7.573], [7.942, 0.634, 9.805], [4.086, 3.777, 12.403], [9.723, 2.572, 9.434], [6.267, 6.156, 8.102], [3.65, 8.923, 10.867], [4.55, 5.86, 6.192], [1.654, 1.017, 13.928], [10.116, 6.56, 5.205], [7.469, 5.895, 5.886], [5.995, 3.833, 6.663], [8.076, 2.392, 7.12], [6.39, 0.557, 9.34], [4.06, 10.484, 12.877], [9.087, 5.544, 5.997], [8.767, 1.85, 10.513], [3.85, 4.76, 8.363], [9.676, 1.349, 11.718], [2.775, 6.574, 15.558], [6.112, 7.948, 10.184], [1.034, 6.529, 11.014], [6.465, 2.39, 7.145], [7.673, 2.959, 10.969], [0.079, 6.62, 9.701], [6.241, 8.832, 14.199], [8.038, 7.02, 18.054], [8.027, 2.874, 19.797], [4.56, 0.484, 21.855], [8.052, 1.746, 23.434], [9.464, 9.147, 20.058], [0.865, 2.914, 19.455], [9.456, 2.88, 16.288], [6.298, 2.897, 23.862], [8.091, 4.164, 18.146], [4.699, 7.599, 19.974], [9.798, 4.331, 22.331], [6.385, 6.478, 19.914], [4.559, 5.733, 21.849], [9.805, 0.455, 23.808], [1.048, 0.489, 21.85], [4.554, 6.993, 23.431], [4.642, 0.742, 17.534], [9.634, 7.163, 13.768], [9.807, 8.146, 23.861], [8.055, 8.462, 22.047], [4.556, 8.46, 22.042], [7.015, 1.308, 19.189], [5.0, 2.538, 15.008], [4.552, 1.746, 23.434], [6.456, 8.994, 20.164], [1.416, 6.209, 19.83], [2.124, 1.279, 19.061], [4.743, 7.107, 16.429], [4.319, 6.377, 18.417], [1.049, 1.746, 23.432], [9.882, 6.416, 19.672], [1.049, 3.213, 22.041], [1.051, 6.996, 23.427], [1.117, 9.345, 17.97], [4.163, 9.492, 19.245], [5.94, 4.956, 18.42], [6.308, 0.455, 23.805], [4.552, 3.207, 22.039], [2.801, 5.704, 23.793], [9.804, 9.583, 22.334], [8.047, 5.739, 21.85], [2.8, 4.326, 22.328], [8.049, 3.212, 22.043], [1.043, 5.737, 21.847], [7.546, 1.552, 13.393], [2.221, 4.387, 19.991], [8.075, 9.816, 17.635], [6.142, 10.221, 18.527], [2.435, 0.823, 16.393], [2.802, 8.143, 23.859], [2.706, 7.537, 20.323], [3.814, 2.505, 16.574], [9.817, 3.889, 20.323], [6.302, 5.704, 23.807], [9.812, 2.78, 14.367], [6.302, 8.145, 23.864], [9.523, 5.729, 17.577], [6.307, 9.579, 22.336], [8.06, 0.488, 21.852], [9.819, 10.318, 18.457], [8.171, 7.417, 20.108], [6.3, 4.33, 22.333], [6.01, 8.495, 17.228], [9.799, 2.897, 23.861], [2.802, 0.454, 23.801], [8.053, 6.993, 23.435], [2.801, 2.895, 23.859], [6.042, 5.673, 16.558], [7.632, 2.025, 16.248], [1.054, 8.463, 22.037], [9.798, 5.705, 23.803], [2.805, 9.579, 22.334], [2.757, 3.971, 15.873], [10.341, 1.049, 16.662], [9.755, 7.846, 16.421], [0.22, 3.767, 17.763], [0.88, 0.367, 15.308], [1.012, 9.006, 15.125], [9.768, 1.56, 19.346], [9.606, 8.658, 14.703], [4.729, 3.49, 17.958], [9.349, 1.356, 13.386], [6.432, 3.951, 20.238], [7.783, 8.262, 16.789], [3.188, 8.618, 16.943], [5.933, 10.239, 15.013], [6.518, 1.489, 14.876], [9.244, 4.99, 15.72], [2.906, 10.401, 18.042], [9.773, 5.358, 13.678], [0.997, 5.14, 14.443], [5.223, 7.692, 14.607], [1.496, 7.878, 16.552], [9.7, 10.408, 14.341], [1.051, 6.401, 17.74], [8.142, 4.801, 12.812]]}, "structure_after_r2SCAN": {"cell_angstrom": [10.5, 10.5, 29.0], "elements": "O O Si O O O O Si Si O O Si O O O Si O O Si Si Si O O Si O O O Si O O Si Si O O O O O Si Si O O O Si Si O O Si O O Si O O O O O O O O O Si O Si Si O O O O Si Si O O Si O Hf O Hf O Hf Hf O O Hf Hf O O O O Hf O O O O O O O Hf O Hf O Hf O Hf O O Hf O O Hf O O O Hf O Hf O O O O O Hf O O O Hf O O O O Hf Hf O Hf Hf Hf O O O Hf O O O O O Hf O O O O Al O O Al O Al O Al O O Ta O Ta Ta O O Ta O O O", "tags": "011101000101001110010010000011001100010010101110111010100001101011110111112211121121222211222112111112122111222222221111121112121221121222211222111111111111111111111111", "positions_angstrom": [[2.293, 9.936, 7.112], [5.493, 0.208, 10.627], [4.875, 9.562, 11.602], [2.409, 5.902, 10.395], [10.026, 10.475, 7.317], [1.282, 7.977, 11.565], [7.614, 9.796, 6.008], [3.198, 8.731, 6.517], [0.568, 2.601, 8.585], [3.249, 2.28, 12.611], [9.346, 1.275, 5.22], [2.702, 0.769, 12.738], [1.461, 1.271, 8.592], [9.196, 4.045, 5.352], [5.651, 3.679, 12.528], [6.274, 6.493, 9.665], [6.068, 8.918, 12.582], [6.15, 9.936, 8.164], [1.002, 10.329, 8.011], [6.988, 4.103, 11.708], [3.392, 6.002, 7.394], [3.493, 7.612, 7.67], [0.242, 5.452, 11.996], [0.441, 7.893, 5.717], [5.853, 1.203, 6.202], [0.282, 7.858, 7.359], [1.754, 5.787, 7.46], [6.083, 5.442, 6.659], [7.624, 8.285, 14.916], [1.876, 0.171, 11.474], [0.398, 6.431, 8.169], [9.341, 2.633, 6.141], [6.632, 5.252, 10.591], [3.827, 3.883, 10.797], [2.081, 8.043, 5.445], [0.166, 2.857, 7.043], [4.703, 9.292, 6.036], [2.876, 4.509, 9.685], [6.062, 10.117, 6.547], [10.09, 9.16, 5.136], [3.405, 4.736, 13.445], [6.029, 2.026, 8.663], [2.442, 4.851, 14.753], [9.2, 10.286, 5.912], [1.204, 9.357, 9.344], [1.546, 3.716, 9.253], [2.006, 9.229, 10.755], [9.614, 5.577, 7.573], [7.949, 0.592, 9.746], [4.03, 3.646, 12.383], [9.727, 2.56, 9.442], [6.267, 6.156, 8.102], [3.609, 8.86, 10.809], [4.55, 5.86, 6.192], [1.689, 0.8, 13.955], [10.116, 6.56, 5.205], [7.469, 5.895, 5.886], [5.995, 3.833, 6.663], [8.076, 2.392, 7.12], [6.384, 0.549, 9.331], [4.069, 10.376, 12.826], [9.087, 5.544, 5.997], [8.757, 1.798, 10.473], [3.85, 4.76, 8.363], [9.638, 1.252, 11.678], [2.655, 6.312, 15.548], [5.986, 7.883, 10.199], [1.016, 6.475, 11.016], [6.465, 2.39, 7.145], [7.635, 2.884, 10.921], [0.076, 6.592, 9.701], [6.149, 8.628, 14.168], [7.888, 6.751, 17.999], [7.853, 2.592, 19.749], [4.382, 0.142, 21.808], [7.874, 1.404, 23.387], [9.307, 8.848, 20.016], [0.694, 2.598, 19.424], [9.353, 2.601, 16.23], [6.12, 2.555, 23.816], [7.919, 3.898, 18.106], [4.53, 7.294, 19.924], [9.62, 3.989, 22.285], [6.221, 6.176, 19.879], [4.382, 5.391, 21.803], [9.627, 0.113, 23.761], [0.871, 0.147, 21.804], [4.376, 6.651, 23.384], [4.492, 0.463, 17.525], [9.562, 6.984, 13.775], [9.63, 7.804, 23.814], [7.878, 8.12, 22.001], [4.379, 8.118, 21.996], [6.846, 1.025, 19.15], [4.89, 2.297, 14.959], [4.375, 1.404, 23.387], [6.295, 8.69, 20.122], [1.24, 5.883, 19.787], [1.92, 0.948, 19.075], [4.625, 6.856, 16.36], [4.176, 6.107, 18.344], [0.872, 1.404, 23.386], [9.706, 6.104, 19.645], [0.871, 2.871, 21.994], [0.874, 6.654, 23.381], [0.991, 9.048, 17.967], [4.004, 9.194, 19.231], [5.77, 4.67, 18.358], [6.131, 0.113, 23.759], [4.374, 2.865, 21.992], [2.624, 5.362, 23.746], [9.627, 9.241, 22.288], [7.87, 5.397, 21.804], [2.623, 3.984, 22.282], [7.872, 2.87, 21.996], [0.866, 5.395, 21.801], [7.441, 1.311, 13.305], [2.05, 4.07, 19.956], [7.934, 9.571, 17.609], [5.992, 9.932, 18.495], [2.294, 0.564, 16.4], [2.624, 7.802, 23.812], [2.541, 7.193, 20.283], [3.691, 2.211, 16.499], [9.646, 3.582, 20.279], [6.125, 5.362, 23.76], [9.744, 2.496, 14.342], [6.124, 7.803, 23.818], [9.351, 5.43, 17.543], [6.13, 9.237, 22.29], [7.882, 0.146, 21.806], [9.686, 10.025, 18.421], [8.004, 7.114, 20.057], [6.123, 3.988, 22.287], [5.887, 8.225, 17.186], [9.622, 2.555, 23.814], [2.624, 0.112, 23.755], [7.876, 6.651, 23.388], [2.623, 2.553, 23.812], [5.881, 5.389, 16.49], [7.524, 1.771, 16.17], [0.877, 8.121, 21.99], [9.621, 5.363, 23.756], [2.628, 9.237, 22.287], [2.629, 3.69, 15.829], [10.215, 0.761, 16.619], [9.616, 7.672, 16.411], [0.064, 3.483, 17.74], [0.793, 0.136, 15.256], [0.903, 8.772, 15.121], [9.585, 1.265, 19.298], [9.507, 8.473, 14.697], [4.567, 3.203, 17.899], [9.235, 1.135, 13.32], [6.246, 3.644, 20.186], [7.67, 8.022, 16.755], [3.055, 8.361, 16.92], [5.841, 10.013, 15.023], [6.414, 1.255, 14.792], [9.145, 4.752, 15.669], [2.769, 10.125, 18.037], [9.708, 5.199, 13.628], [0.9, 4.868, 14.4], [5.12, 7.487, 14.554], [1.36, 7.619, 16.542], [9.643, 10.19, 14.249], [0.874, 6.128, 17.696], [8.075, 4.659, 12.782]]}, "run_times": ["melt and quench of 2 cells with the learned potential PET-MAD, 64 runs (168 atoms): 2,241 to 5,120 s each on 4 vCPUs (AMD EPYC, Intel Xeon).", "r²SCAN relaxation, 128 runs (168 atoms): 85 to 1,260 s each on 16 vCPUs (AMD EPYC, Intel Xeon).", "HSE06 single point, 3 runs (168 atoms): 426 to 1,190 s each on 16 vCPUs (AMD EPYC, Intel Xeon)."]}